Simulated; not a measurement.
{"formula": "Cs3Ce2SnS6", "space_group": "C2/m", "property": "relaxed structure and formation energy", "method": {"name": "r²SCAN+rVV10", "program": "dft", "known_error": "On compounds with a large volume per atom in our tests, it missed measured formation enthalpies by 0.06 eV per atom and volumes by 1.7% on average. Its competing phases and elements may have used any of our builds. Put on one zero, their energies agreed within 0.13 meV per atom in nine of ten, but about one magnetic run in fifty ended in another state."}, "notes": ["A learned potential took the relaxation's first steps, and DFT finished it. No distortion of lower symmetry was looked for, except any that an order of spins or orbitals brings, so the crystal may be unstable against one.", "The values with spin–orbit coupling rest on a further run, with no atom moved and the spins started along c. All the others leave it out.", "The hull is built from a list of measured and predicted phases of these elements, in the same method. Most of those were relaxed by a learned potential and then loosely by DFT, which in a few left the potential's cell as it was.", "The states at the Fermi level are averaged over about 0.1 eV.", "A label such as Cs1 counts that element's sites, in the structure's order.", "The formation energy is relative to bcc Cs, fcc Ce, grey Sn and orthorhombic S₈.", "Our list of phases has no other structure of this formula, so none was compared.", "r²SCAN leaves the 4f electron of trivalent Ce at the Fermi level, which can make an insulator a metal. A partly filled 4f shell has several states in r²SCAN, and a calculation can end in one that is up to 0.1 eV per atom above the lowest.", "r²SCAN+rVV10 can give a metal moments that are too large, or that the real one lacks, and can choose the wrong order.", "The moment on Ce is the spin alone, without the orbital moment, which opposes the spin and is usually larger."], "caution": "Some of these results are doubtful; see the notes after them.", "structure": {"cell": {"a": 7.308, "b": 12.643, "c": 8.303, "beta": 106.94}, "sites": [["Cs", "2a", 0, 0, 0], ["Cs", "4g", 0, 0.3403, 0], ["Ce", "4h", 0, 0.1672, 0.5], ["Sn", "2d", 0, 0.5, 0.5], ["S", "4i", 0.2143, 0, 0.683], ["S", "8j", 0.2358, 0.3264, 0.6867]], "relaxed_in": "r²SCAN+rVV10", "before_relaxation": {"source": "a calculated one from the Alexandria database", "space_group": "C2/m", "cell": {"a": 7.399, "b": 12.805, "c": 8.348, "beta": 107.1}, "sites": [["Cs", "2a", 0, 0, 0], ["Cs", "4g", 0, 0.3394, 0], ["Ce", "4h", 0, 0.1671, 0.5], ["Sn", "2d", 0, 0.5, 0.5], ["S", "4i", 0.2121, 0, 0.6817], ["S", "8j", 0.236, 0.3255, 0.6846]]}}, "values": {"formation_energy_eV_per_atom": -1.718, "energy_above_hull_meV_per_atom": 41, "cohesive_energy_eV_per_atom": 4.46, "band_gap_eV": 0.0, "states_at_fermi_level_per_eV_per_atom": 0.9, "unenhanced_sommerfeld_coefficient_mJ_per_K2_per_mol_of_atoms": 2.12, "density_g_per_cm3": 4.48, "volume_Å3_per_atom": 30.58, "magnetic_order": "antiferromagnetic", "kind_of_order_is_decided_in_this_method": false, "net_moment_μB_per_formula_unit": 0.0, "formation_energy_with_spin_orbit_eV_per_atom": -1.717, "band_gap_with_spin_orbit_eV": 0.0, "states_at_fermi_level_with_spin_orbit_per_eV_per_atom": 0.9, "dimensions_of_bonding": 3, "is_polar": false, "nearest_neighbours_Å": {"Ce–S": 2.8, "Sn–S": 2.92, "Cs–S": 3.43}, "neighbours": {"Cs1": "6 S (2 at 3.43 and 4 at 3.52 Å)", "Cs2": "6 S (2 at 3.47, 2 at 3.49 and 2 at 3.52 Å)", "Ce": "6 S (2 at 2.80 and 4 at 2.81 Å) [CeS₆ octahedron, angles 82 to 95°]", "Sn": "6 S (2 at 2.92 and 4 at 2.94 Å) [SnS₆ octahedron, angles 83 to 97°]", "S1": "2 Ce at 2.80 Å, 1 Sn at 2.92 Å and 3 Cs (1 at 3.43 and 2 at 3.49 Å)", "S2": "2 Ce at 2.81 Å, 1 Sn at 2.94 Å and 3 Cs (1 at 3.47 and 2 at 3.52 Å)"}, "lowest_mixture_of_other_formulas": [{"formula": "CsCeS2", "space_group": "P6_3/mmc", "share_of_atoms": 0.667, "formation_energy_eV_per_atom": -2.132, "structure_is_by_analogy": true}, {"formula": "CsSnS2", "space_group": "Pnma", "share_of_atoms": 0.333, "formation_energy_eV_per_atom": -1.012, "structure_is_from": "Alexandria"}], "energy_above_that_mixture_meV_per_atom": 41}, "notes_on_the_results": {"notes": ["Through its 6 S, Ce shares edges with 3 Ce and 3 Sn. Through its 6 S, Sn shares edges with 6 Ce. That count leaves out Cs.", "The magnetic order is undecided, since the states that were compared may fill their orbitals differently.", "Any gap is under 0.05 eV. Its Fermi level lies less than 0.1 eV above a gap of about 0.3 eV, with 2 electrons between them for every 24 atoms, and less than 0.1 eV below a gap of about 0.6 eV, with 2 holes between them for every 24 atoms."]}, "run_times": {"relaxation_and_ground_state": ["The learned potential PET-MAD, first guess at the structure, which DFT may not use (12 atoms): 16 s on 4 vCPUs (AMD EPYC).", "r²SCAN+rVV10 single point (12 atoms, 24 k-points, spin-polarised): 31 s on 4 vCPUs (Intel Xeon).", "r²SCAN+rVV10 single point, 17 runs (light settings): from 10 s (12 atoms, 160 k-points) to 80 s (24 atoms, 90 k-points, spin-polarised) on 16 vCPUs, summing to 8.5 min.", "r²SCAN+rVV10 relaxation, 4 runs (spin-polarised): from 41 s (12 atoms, 240 k-points, 4 steps) to 2.7 min (24 atoms, 144 k-points, 4 steps) on 16 vCPUs (Intel Xeon), summing to 6.8 min.", "r²SCAN+rVV10 single point with band energies (24 atoms, 144 k-points, bands at 202 k-points, spin-polarised): 5.0 min on 16 vCPUs (Intel Xeon).", "r²SCAN+rVV10 single point with density of states (24 atoms, 32 k-points, 256-point k-mesh for the density of states, spin-polarised): 2.6 min on 16 vCPUs (Intel Xeon).", "r²SCAN+rVV10+SOC single point with density of states (24 atoms, 32 k-points, 256-point k-mesh for the density of states): 39 min on 16 vCPUs (AMD EPYC).", "Together these used 17 vCPU-hours."]}}